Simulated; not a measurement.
{"series": "dissociative adsorption, as the crystal changes (reaction: Si₃H₈(g) → SiH(SiH₃)₂* + H*; face: (110); cover of the other sites: H; site: two bonded surface atoms)", "what_changes": "the crystal", "about": "These values are gathered from the members' own records, and the series may have further members that aren't given here. A pair of members is compared in the methods that have both. The methods disagree on it if two put it in opposite orders, each by more than any stated margin, and it's otherwise too close to tell if one is within that margin. Signs are counted likewise. A percentage is null where the mean size is within the margin. Agreement between methods doesn't show that they're right.", "quantities": [{"quantity": "the barrier from the lowest earlier minimum on the surface to the saddle, in eV", "methods_and_checks": ["Plane-wave PAW DFT on slabs in the DFT code, with no zero-point terms. A learned potential proposed the structures, r²SCAN+rVV10 converged them, and any other method is a single point on those. This sort of step missed our check against measurements. Against 3 measured activation energies of hydrides' and HCl's sticking on Si(001) and Ge(001), with zero-point terms added and the lowest of our mechanisms for each, r²SCAN+rVV10 was off by 0.33 eV on average (98% of their mean size), and too low in each. On the same structures the error was 0.26 eV (77%) in HSE06-D3(BJ), 0.21 eV (62%) in rev-vdW-DF2, 0.19 eV (57%) in RPBE. An apparent activation energy of sticking is only a rough measure of the saddle's energy from the gas. RPBE has no dispersion term, so can put a state that dispersion binds, as it does a large adsorbed molecule, far too high. The methods' agreement is therefore also counted without it. A value “on a cluster” is a hybrid's on the slab, corrected to the named method on a cluster that is cut from it, and so isn't independent of that hybrid's."], "members": [{"member": "Ge, at two bonded surface atoms (bare Ge and bare Ge)", "r²SCAN+rVV10": 0.7, "HSE06-D3(BJ)": 0.75, "rev-vdW-DF2": 0.79, "RPBE": 0.73, "ωB97M-V on a cluster": 0.89}, {"member": "Si, at two bonded surface atoms (bare Si and bare Si)", "r²SCAN+rVV10": 0.37, "CCSD(T) on a cluster": 0.45, "HSE06-D3(BJ)": 0.36, "rev-vdW-DF2": 0.39, "RPBE": 0.31, "ωB97M-V on a cluster": 0.48}], "agreement": {"margin": 0.03, "all methods but RPBE and ωB97M-V on a cluster and CCSD(T) on a cluster": {"on_each_member's_sign": {"agree": 2, "disagree": 0}, "on_each_pair's_order": {"agree": 1, "disagree": 0}}, "all methods": {"on_each_member's_sign": {"agree": 2, "disagree": 0}, "on_each_pair's_order": {"agree": 1, "disagree": 0}}, "HSE06-D3(BJ) against r²SCAN+rVV10": {"on_each_member's_sign": {"agree": 2, "disagree": 0}, "on_each_pair's_order": {"agree": 1, "disagree": 0}, "mean_difference": 0.02, "mean_absolute_difference_as_percent_of_the_mean_size": 5.6, "mean_absolute_difference_in_changes_between_members_as_percent_of_their_mean_size": 18.2}, "rev-vdW-DF2 against r²SCAN+rVV10": {"on_each_member's_sign": {"agree": 2, "disagree": 0}, "on_each_pair's_order": {"agree": 1, "disagree": 0}, "mean_difference": 0.055, "mean_absolute_difference_as_percent_of_the_mean_size": 10.3, "mean_absolute_difference_in_changes_between_members_as_percent_of_their_mean_size": 21.2}, "RPBE against r²SCAN+rVV10": {"on_each_member's_sign": {"agree": 2, "disagree": 0}, "on_each_pair's_order": {"agree": 1, "disagree": 0}, "mean_difference": -0.015, "mean_absolute_difference_as_percent_of_the_mean_size": 8.4, "mean_absolute_difference_in_changes_between_members_as_percent_of_their_mean_size": 27.3}, "ωB97M-V on a cluster against r²SCAN+rVV10": {"on_each_member's_sign": {"agree": 2, "disagree": 0}, "on_each_pair's_order": {"agree": 1, "disagree": 0}, "mean_difference": 0.15, "mean_absolute_difference_as_percent_of_the_mean_size": 28.0, "mean_absolute_difference_in_changes_between_members_as_percent_of_their_mean_size": 24.2}}}, {"quantity": "the largest rise on the whole way from the reactants to the products, any desorption included, in eV", "methods_and_checks": ["Plane-wave PAW DFT on slabs in the DFT code, with no zero-point terms. A learned potential proposed the structures, r²SCAN+rVV10 converged them, and any other method is a single point on those. This sort of step missed our check against measurements. Against 3 measured activation energies of hydrides' and HCl's sticking on Si(001) and Ge(001), with zero-point terms added and the lowest of our mechanisms for each, r²SCAN+rVV10 was off by 0.33 eV on average (98% of their mean size), and too low in each. On the same structures the error was 0.26 eV (77%) in HSE06-D3(BJ), 0.21 eV (62%) in rev-vdW-DF2, 0.19 eV (57%) in RPBE. An apparent activation energy of sticking is only a rough measure of the saddle's energy from the gas. RPBE has no dispersion term, so can put a state that dispersion binds, as it does a large adsorbed molecule, far too high. The methods' agreement is therefore also counted without it. A value “on a cluster” is a hybrid's on the slab, corrected to the named method on a cluster that is cut from it, and so isn't independent of that hybrid's."], "members": [{"member": "Ge, at two bonded surface atoms (bare Ge and bare Ge)", "r²SCAN+rVV10": 0.7, "HSE06-D3(BJ)": 0.75, "rev-vdW-DF2": 0.79, "RPBE": 1.04, "ωB97M-V on a cluster": 0.89}, {"member": "Si, at two bonded surface atoms (bare Si and bare Si)", "r²SCAN+rVV10": 0.37, "CCSD(T) on a cluster": 0.45, "HSE06-D3(BJ)": 0.36, "rev-vdW-DF2": 0.39, "RPBE": 0.56, "ωB97M-V on a cluster": 0.48}], "agreement": {"margin": 0.03, "all methods but RPBE and ωB97M-V on a cluster and CCSD(T) on a cluster": {"on_each_member's_sign": {"agree": 2, "disagree": 0}, "on_each_pair's_order": {"agree": 1, "disagree": 0}}, "all methods": {"on_each_member's_sign": {"agree": 2, "disagree": 0}, "on_each_pair's_order": {"agree": 1, "disagree": 0}}, "HSE06-D3(BJ) against r²SCAN+rVV10": {"on_each_member's_sign": {"agree": 2, "disagree": 0}, "on_each_pair's_order": {"agree": 1, "disagree": 0}, "mean_difference": 0.02, "mean_absolute_difference_as_percent_of_the_mean_size": 5.6, "mean_absolute_difference_in_changes_between_members_as_percent_of_their_mean_size": 18.2}, "rev-vdW-DF2 against r²SCAN+rVV10": {"on_each_member's_sign": {"agree": 2, "disagree": 0}, "on_each_pair's_order": {"agree": 1, "disagree": 0}, "mean_difference": 0.055, "mean_absolute_difference_as_percent_of_the_mean_size": 10.3, "mean_absolute_difference_in_changes_between_members_as_percent_of_their_mean_size": 21.2}, "RPBE against r²SCAN+rVV10": {"on_each_member's_sign": {"agree": 2, "disagree": 0}, "on_each_pair's_order": {"agree": 1, "disagree": 0}, "mean_difference": 0.265, "mean_absolute_difference_as_percent_of_the_mean_size": 49.5, "mean_absolute_difference_in_changes_between_members_as_percent_of_their_mean_size": 45.5}, "ωB97M-V on a cluster against r²SCAN+rVV10": {"on_each_member's_sign": {"agree": 2, "disagree": 0}, "on_each_pair's_order": {"agree": 1, "disagree": 0}, "mean_difference": 0.15, "mean_absolute_difference_as_percent_of_the_mean_size": 28.0, "mean_absolute_difference_in_changes_between_members_as_percent_of_their_mean_size": 24.2}}}, {"quantity": "the saddle's energy from the gas, in eV", "methods_and_checks": ["Plane-wave PAW DFT on slabs in the DFT code, with no zero-point terms. A learned potential proposed the structures, r²SCAN+rVV10 converged them, and any other method is a single point on those. This sort of step missed our check against measurements. Against 3 measured activation energies of hydrides' and HCl's sticking on Si(001) and Ge(001), with zero-point terms added and the lowest of our mechanisms for each, r²SCAN+rVV10 was off by 0.33 eV on average (98% of their mean size), and too low in each. On the same structures the error was 0.26 eV (77%) in HSE06-D3(BJ), 0.21 eV (62%) in rev-vdW-DF2, 0.19 eV (57%) in RPBE. An apparent activation energy of sticking is only a rough measure of the saddle's energy from the gas. RPBE has no dispersion term, so can put a state that dispersion binds, as it does a large adsorbed molecule, far too high. The methods' agreement is therefore also counted without it. A value “on a cluster” is a hybrid's on the slab, corrected to the named method on a cluster that is cut from it, and so isn't independent of that hybrid's."], "members": [{"member": "Ge, at two bonded surface atoms (bare Ge and bare Ge)", "r²SCAN+rVV10": 0.16, "HSE06-D3(BJ)": -0.02, "rev-vdW-DF2": 0.31, "RPBE": 1.04, "ωB97M-V on a cluster": 0.21}, {"member": "Si, at two bonded surface atoms (bare Si and bare Si)", "r²SCAN+rVV10": -0.26, "CCSD(T) on a cluster": -0.21, "HSE06-D3(BJ)": -0.48, "rev-vdW-DF2": -0.22, "RPBE": 0.56, "ωB97M-V on a cluster": -0.24}], "agreement": {"margin": 0.03, "all methods but RPBE and ωB97M-V on a cluster and CCSD(T) on a cluster": {"on_each_member's_sign": {"agree": 1, "disagree": 0, "too_close_to_tell": 1}, "on_each_pair's_order": {"agree": 1, "disagree": 0}}, "all methods": {"on_each_member's_sign": {"agree": 0, "disagree": 1, "too_close_to_tell": 1}, "on_each_pair's_order": {"agree": 1, "disagree": 0}}, "HSE06-D3(BJ) against r²SCAN+rVV10": {"on_each_member's_sign": {"agree": 1, "disagree": 0, "too_close_to_tell": 1}, "on_each_pair's_order": {"agree": 1, "disagree": 0}, "mean_difference": -0.2, "mean_absolute_difference_as_percent_of_the_mean_size": 95.2, "mean_absolute_difference_in_changes_between_members_as_percent_of_their_mean_size": 9.5}, "rev-vdW-DF2 against r²SCAN+rVV10": {"on_each_member's_sign": {"agree": 2, "disagree": 0}, "on_each_pair's_order": {"agree": 1, "disagree": 0}, "mean_difference": 0.095, "mean_absolute_difference_as_percent_of_the_mean_size": 45.2, "mean_absolute_difference_in_changes_between_members_as_percent_of_their_mean_size": 26.2}, "RPBE against r²SCAN+rVV10": {"on_each_member's_sign": {"agree": 1, "disagree": 1}, "on_each_pair's_order": {"agree": 1, "disagree": 0}, "mean_difference": 0.85, "mean_absolute_difference_as_percent_of_the_mean_size": 404.8, "mean_absolute_difference_in_changes_between_members_as_percent_of_their_mean_size": 14.3}, "ωB97M-V on a cluster against r²SCAN+rVV10": {"on_each_member's_sign": {"agree": 2, "disagree": 0}, "on_each_pair's_order": {"agree": 1, "disagree": 0}, "mean_difference": 0.035, "mean_absolute_difference_as_percent_of_the_mean_size": 16.7, "mean_absolute_difference_in_changes_between_members_as_percent_of_their_mean_size": 7.1}}}, {"quantity": "the adsorption energy, in eV", "methods_and_checks": ["Plane-wave PAW DFT on slabs in the DFT code, with no zero-point terms. A learned potential proposed the structures, r²SCAN+rVV10 converged them, and any other method is a single point on those. This sort of step missed our check against measurements. Against 3 measured activation energies of hydrides' and HCl's sticking on Si(001) and Ge(001), with zero-point terms added and the lowest of our mechanisms for each, r²SCAN+rVV10 was off by 0.33 eV on average (98% of their mean size), and too low in each. On the same structures the error was 0.26 eV (77%) in HSE06-D3(BJ), 0.21 eV (62%) in rev-vdW-DF2, 0.19 eV (57%) in RPBE. An apparent activation energy of sticking is only a rough measure of the saddle's energy from the gas. RPBE has no dispersion term, so can put a state that dispersion binds, as it does a large adsorbed molecule, far too high. The methods' agreement is therefore also counted without it. A value “on a cluster” is a hybrid's on the slab, corrected to the named method on a cluster that is cut from it, and so isn't independent of that hybrid's."], "members": [{"member": "Ge, at two bonded surface atoms (bare Ge and bare Ge)", "r²SCAN+rVV10": -0.54, "HSE06-D3(BJ)": -0.77, "rev-vdW-DF2": -0.48, "RPBE": 0.31, "ωB97M-V on a cluster": -0.68}, {"member": "Si, at two bonded surface atoms (bare Si and bare Si)", "r²SCAN+rVV10": -0.62, "CCSD(T) on a cluster": -0.65, "HSE06-D3(BJ)": -0.84, "rev-vdW-DF2": -0.61, "RPBE": 0.24, "ωB97M-V on a cluster": -0.73}], "agreement": {"margin": 0.03, "all methods but RPBE and ωB97M-V on a cluster and CCSD(T) on a cluster": {"on_each_member's_sign": {"agree": 2, "disagree": 0}, "on_each_pair's_order": {"agree": 1, "disagree": 0}}, "all methods": {"on_each_member's_sign": {"agree": 0, "disagree": 2}, "on_each_pair's_order": {"agree": 1, "disagree": 0}}, "HSE06-D3(BJ) against r²SCAN+rVV10": {"on_each_member's_sign": {"agree": 2, "disagree": 0}, "on_each_pair's_order": {"agree": 1, "disagree": 0}, "mean_difference": -0.225, "mean_absolute_difference_as_percent_of_the_mean_size": 38.8, "mean_absolute_difference_in_changes_between_members_as_percent_of_their_mean_size": 12.5}, "rev-vdW-DF2 against r²SCAN+rVV10": {"on_each_member's_sign": {"agree": 2, "disagree": 0}, "on_each_pair's_order": {"agree": 1, "disagree": 0}, "mean_difference": 0.035, "mean_absolute_difference_as_percent_of_the_mean_size": 6.0, "mean_absolute_difference_in_changes_between_members_as_percent_of_their_mean_size": 62.5}, "RPBE against r²SCAN+rVV10": {"on_each_member's_sign": {"agree": 0, "disagree": 2}, "on_each_pair's_order": {"agree": 1, "disagree": 0}, "mean_difference": 0.855, "mean_absolute_difference_as_percent_of_the_mean_size": 147.4, "mean_absolute_difference_in_changes_between_members_as_percent_of_their_mean_size": 12.5}, "ωB97M-V on a cluster against r²SCAN+rVV10": {"on_each_member's_sign": {"agree": 2, "disagree": 0}, "on_each_pair's_order": {"agree": 1, "disagree": 0}, "mean_difference": -0.125, "mean_absolute_difference_as_percent_of_the_mean_size": 21.6, "mean_absolute_difference_in_changes_between_members_as_percent_of_their_mean_size": 37.5}}}, {"quantity": "the reaction energy, in eV", "methods_and_checks": ["Plane-wave PAW DFT on slabs in the DFT code, with no zero-point terms. A learned potential proposed the structures, r²SCAN+rVV10 converged them, and any other method is a single point on those. This sort of step missed our check against measurements. Against 3 measured activation energies of hydrides' and HCl's sticking on Si(001) and Ge(001), with zero-point terms added and the lowest of our mechanisms for each, r²SCAN+rVV10 was off by 0.33 eV on average (98% of their mean size), and too low in each. On the same structures the error was 0.26 eV (77%) in HSE06-D3(BJ), 0.21 eV (62%) in rev-vdW-DF2, 0.19 eV (57%) in RPBE. An apparent activation energy of sticking is only a rough measure of the saddle's energy from the gas. RPBE has no dispersion term, so can put a state that dispersion binds, as it does a large adsorbed molecule, far too high. The methods' agreement is therefore also counted without it. A value “on a cluster” is a hybrid's on the slab, corrected to the named method on a cluster that is cut from it, and so isn't independent of that hybrid's."], "members": [{"member": "Ge, at two bonded surface atoms (bare Ge and bare Ge)", "r²SCAN+rVV10": -1.84, "HSE06-D3(BJ)": -2.07, "rev-vdW-DF2": -1.42, "RPBE": -0.64, "ωB97M-V on a cluster": -1.99}, {"member": "Si, at two bonded surface atoms (bare Si and bare Si)", "r²SCAN+rVV10": -2.58, "CCSD(T) on a cluster": -2.66, "HSE06-D3(BJ)": -2.77, "rev-vdW-DF2": -2.36, "RPBE": -1.52, "ωB97M-V on a cluster": -2.65}], "agreement": {"margin": 0.03, "all methods but RPBE and ωB97M-V on a cluster and CCSD(T) on a cluster": {"on_each_member's_sign": {"agree": 2, "disagree": 0}, "on_each_pair's_order": {"agree": 1, "disagree": 0}}, "all methods": {"on_each_member's_sign": {"agree": 2, "disagree": 0}, "on_each_pair's_order": {"agree": 1, "disagree": 0}}, "HSE06-D3(BJ) against r²SCAN+rVV10": {"on_each_member's_sign": {"agree": 2, "disagree": 0}, "on_each_pair's_order": {"agree": 1, "disagree": 0}, "mean_difference": -0.21, "mean_absolute_difference_as_percent_of_the_mean_size": 9.5, "mean_absolute_difference_in_changes_between_members_as_percent_of_their_mean_size": 5.4}, "rev-vdW-DF2 against r²SCAN+rVV10": {"on_each_member's_sign": {"agree": 2, "disagree": 0}, "on_each_pair's_order": {"agree": 1, "disagree": 0}, "mean_difference": 0.32, "mean_absolute_difference_as_percent_of_the_mean_size": 14.5, "mean_absolute_difference_in_changes_between_members_as_percent_of_their_mean_size": 27.0}, "RPBE against r²SCAN+rVV10": {"on_each_member's_sign": {"agree": 2, "disagree": 0}, "on_each_pair's_order": {"agree": 1, "disagree": 0}, "mean_difference": 1.13, "mean_absolute_difference_as_percent_of_the_mean_size": 51.1, "mean_absolute_difference_in_changes_between_members_as_percent_of_their_mean_size": 18.9}, "ωB97M-V on a cluster against r²SCAN+rVV10": {"on_each_member's_sign": {"agree": 2, "disagree": 0}, "on_each_pair's_order": {"agree": 1, "disagree": 0}, "mean_difference": -0.11, "mean_absolute_difference_as_percent_of_the_mean_size": 5.0, "mean_absolute_difference_in_changes_between_members_as_percent_of_their_mean_size": 10.8}}}]}